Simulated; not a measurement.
{"formula": "NbV2Se2S4", "space_group": "P3m1", "property": "plasma frequency and Fermi velocity", "method": {"name": "r²SCAN+rVV10", "program": "The DFT code and BoltzTraP2 26.3.1", "known_error": "In our tests on 28 metals, its plasma frequencies missed the measured ones by 13% in the median and were mostly too high, most of all in the magnets Fe and FeSn, at 1.7 and 2.6 times the measured."}, "notes": ["BoltzTraP2 interpolated the bands from 6871 irreducible k-points. The sums over the Fermi surface are at 300 K, without spin–orbit coupling. The plasma frequency is Drude's, unscreened. All electrons are taken to have one mean free path λ, which isn't calculated. Correlations that make electrons heavier are left out.", "These are the figures of the magnetic order that is given, and can change much with that order.", "The remaining notes are on the crystal's structure and ground state.", "Without a U, r²SCAN+rVV10 can turn an insulating sulfide or selenide with moments into a metal, as r²SCAN did GaV₄S₈ in our tests, though most such metals had no gap in HSE06 either.", "r²SCAN+rVV10 can give a metal moments that are too large, or that the real one lacks, and can choose the wrong order."], "caution": "Some of these results are doubtful; see the notes after them.", "values": {"plasma_frequency_eV": 0.93, "rms_fermi_velocity_1e5_m_per_s": 1.93, "resistivity_times_mean_free_path_1e-16_ohm_m2": 115, "lowest_plasma_frequency_eV": 0.17, "highest_plasma_frequency_eV": 1.14, "resistivity_times_mean_free_path_along_best_axis_1e-16_ohm_m2": 77.2, "resistivity_times_mean_free_path_along_worst_axis_1e-16_ohm_m2": null, "spin_polarisation_of_current_percent": 10}, "structure": {"cell": {"a": 3.285, "c": 19.127}, "sites": [["Nb", "1a", 0, 0, 0], ["V", "1a", 0, 0, 0.3572], ["V", "1b", "1/3", "2/3", 0.6706], ["Se", "1b", "1/3", "2/3", 0.0907], ["Se", "1b", "1/3", "2/3", 0.9094], ["S", "1a", 0, 0, 0.5946], ["S", "1a", 0, 0, 0.7466], ["S", "1b", "1/3", "2/3", 0.2812], ["S", "1b", "1/3", "2/3", 0.4334]], "relaxed_in": "r²SCAN+rVV10", "starting_structure": "a calculated one from the Alexandria database"}, "ground_state": {"method": "r²SCAN+rVV10", "program": "dft", "energy_above_hull_meV_per_atom": 115, "magnetic_order": "ferrimagnetic", "kind_of_order_is_decided_in_this_method": false}, "notes_on_the_results": {"notes": ["The plasma frequency is 1.14 eV in the ab plane and 0.17 along c, with a root mean square of 0.93.", "The resistivity times λ is 77.2 × 10⁻¹⁶ Ω m² in the ab plane and 3900 along c, with a harmonic mean of 115. A product of over 999 isn't given as a value, since it is only rough, and the k-mesh's noise can make it far too low.", "The mean plasma frequency is 0.69 eV for the majority spin and 0.63 eV for the minority spin, which add in squares. In these sums the two spins have 0.09 and 0.08 states per eV and atom, with root-mean-square velocities of 1.98 and 1.88 × 10⁵ m/s. With one relaxation time, the current's spin polarisation is 10%, in favour of the majority spin.", "A plasma frequency under 0.2 eV may be mostly the k-mesh's noise.", "In this method it has few carriers, whose number rests on a slight overlap of the bands, so these figures are only rough.", "The remaining notes are on the crystal's structure and ground state.", "The magnetic order is undecided, since the lowest states are too close to rank with confidence."]}, "run_times": {"this_property": ["r²SCAN+rVV10 single point with band energies, 22 runs (9 atoms, 900 k-points, spin-polarised): from 17 s (bands at 54 k-points) to 2.4 min (bands at 484 k-points) on 16 vCPUs, summing to 14 min.", "BoltzTraP2, band interpolation and Boltzmann transport, 5 runs (9 atoms, 11 bands): from 6 s (54 irreducible k-points) to 67 s (2,688 irreducible k-points) on 4 vCPUs (AMD EPYC), summing to 98 s.", "BoltzTraP2, band interpolation and Boltzmann transport (9 atoms, 11 bands, 6,871 irreducible k-points): 3.8 min on 32 vCPUs (AMD EPYC).", "Together these used 5.8 vCPU-hours."]}}